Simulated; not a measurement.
{"material": "amorphous Ni₆₇Ir₂₂Ta₁₁", "nominal_atomic_percent": {"Ir": 22.0, "Ni": 67.0, "Ta": 11.0}, "how_its_cells_were_made": "The learned potential PET-MAD-S 1.6 cooled 6 melts of about 99 atoms (starting temperature 1900 to 2200 K) at 15 to 17 K/ps, with its pressure corrected to DFT's, to 45% of their starting temperature, and then to 300 K in a few ps. VASP, in r²SCAN at one k-point, without spin, then relaxed each glass's atoms and volume at 0 K. So fast a quench leaves more disorder than a real glass has, and the composition may really crystallise or unmix.", "remarks": ["Some of these results are doubtful; see the notes after them."], "cells": 5, "density": {"method": "The volume that VASP's r²SCAN gave after the learned potential's quench.", "known_error": "Against 31 measured amorphous metals it was 3% high on average, and its root-mean-square error in a change was 9%.", "g_per_cm3": 13.7}, "resistivity": {"method": "Calculated by the Kubo–Greenwood formula, in r²SCAN without spin, by our plane-wave PAW DFT code, at 500 eV on a shifted 3×3×3 mesh. The formula's delta function is broadened to a half-width of 0.1 eV at 1/e of its height. The cells' conductivities are averaged over the axes and then over the cells. The structure is VASP's relaxed one, with no thermal motion, so the temperature enters only by the Fermi function. Spin–orbit coupling, localisation beyond the cell, and a real sample's impurities, voids and surfaces are left out.", "known_error": "It narrowly missed our bar on 93 measured amorphous metals with under 40% of Mn, Fe and Co. It was about 10% low on average, and the root-mean-square error of the logarithm was 26% (32% among films), against 53% for one constant. By a split made afterwards, the 71 that are based on transition metals give 21% against 28%, with 83% of clearly different pairs in the right order, where our bar is 85%. All ten that measure over 300 µΩ cm came out at 0.4 to 0.7 of that. Only one of the 93 held nitrogen, and none was a boride or phosphide of an early transition metal.", "numerical_tests": "In tests on other cells, a 4×4×4 mesh moved seven resistivities by −2 to +7%. In PBEsol, 200 atoms moved three glasses' by about 1%, and raised a better conductor's by 19%. Our own sum on VASP's matrix elements agreed within 3% in three cells, in r²SCAN and PBEsol.", "cautions": ["Some of these results are doubtful; see the notes after them."], "at_300_k_microohm_cm": 103.0, "its_standard_error_over_the_cells": 1.0, "by_cell_microohm_cm": {"1": 101.0, "2": 106.0, "3": 99.8, "4": 104.0, "5": 107.0}, "at_other_broadenings_microohm_cm": {"0.05 eV": 103.0, "0.2 eV": 104.0, "0.4 eV": 106.0}, "notes_on_the_results": {"cautions": ["In cells 2 and 4, Bragg reflections are stronger than in most of our glasses, and such partial order can lower the resistivity.", "In cell 1, the program found no broadening at which the conductivity is level at 300 K.", "Among the checked alloys that were calculated at 100 to 200 µΩ cm, one constant did as well as this method (22%), so a small difference from another such alloy may not be real."]}}, "thermal_conductivity": {"method": "The electrons' part is from the same Kubo–Greenwood sums, in r²SCAN without spin, by our plane-wave PAW DFT code. The vibrations' part is by the harmonic theory of Allen and Feldman, in r²SCAN without spin, by our plane-wave PAW DFT code. That relaxed the atoms of cells 1 and 2 again, and found the force constants by perturbation theory, at 500 eV and Γ with the levels smeared by 0.2 eV. They were interpolated to 4×4×4 wavevectors, and the theory's delta function was given a standard deviation of 0.58 to 0.59 meV. The structure is frozen at every temperature. Anharmonicity and the long free paths of sound waves are left out.", "known_error": "It failed our check on 17 totals from laboratories, with a root-mean-square error of the logarithm of 44%, against 42% for a guess from one resistivity for all. Without one paper's three Fe–Sn films, whose values are indirect, those are 27 and 39%. By a split made afterwards, the seven non-magnetic ones, all bulk glasses of Zr or Pd, give 9 and 15%, but are too few to judge by. The electrons' part has the resistivity's error. In five non-magnetic glasses the vibrations' part was 0.4 to 0.8 of what the measured total leaves after the Wiedemann–Franz law. Only room temperature was compared.", "total_at_300_k_w_per_m_k": 7.63, "electrons_part_at_300_k_w_per_m_k": 7.01, "their_lorenz_number_v2_per_k2": 2.42e-08, "vibrations_part_at_300_k_w_per_m_k": 0.61, "total_by_temperature_w_per_m_k": {"100 K": 2.84, "150 K": 4.09, "200 K": 5.28, "250 K": 6.46, "300 K": 7.63, "400 K": 9.95, "500 K": 12.3, "600 K": 14.6}}, "thermopower": {"method": "The same Kubo–Greenwood sums, in r²SCAN without spin, by our plane-wave PAW DFT code.", "known_error": "It isn't converged in the mesh or the broadening, and halving or doubling that flipped its sign in about a third of 270 alloys. In three papers' nine glasses, eight of them based on Ca or Ga, its sign was right, and its root-mean-square error was 4 µV/K, against 6 for guessing zero. It didn't follow their changes with composition.", "at_300_k_microvolt_per_k": 2.8, "its_standard_error_over_the_cells": 0.9, "at_other_broadenings_microvolt_per_k": {"0.05 eV": 1.8, "0.2 eV": 3.5}}, "density_of_states": {"method": "Our sums over the same levels, in r²SCAN without spin, by our plane-wave PAW DFT code, each broadened by exp(−x²/s²) with s = 0.15 eV, and counting both spins.", "known_error": "It wasn't checked against measurements. A measured Sommerfeld coefficient is larger than the bare one, by the electrons' coupling to vibrations and spins.", "at_the_fermi_level_per_ev_and_atom": 1.2, "bare_sommerfeld_coefficient_mj_per_k2_and_mole_of_atoms": 2.9, "by_depth_below_the_fermi_level_per_ev_and_atom": {"0.5 eV": 1.86, "1 eV": 1.99, "1.5 eV": 1.96, "2 eV": 1.85, "2.5 eV": 1.83, "3 eV": 1.75, "3.5 eV": 1.38, "4 eV": 1.07, "4.5 eV": 0.97, "5 eV": 0.86, "5.5 eV": 0.78, "6 eV": 0.6, "6.5 eV": 0.26, "7 eV": 0.16, "7.5 eV": 0.15, "8 eV": 0.08}}, "thermodynamics": {"method": "Our harmonic sums over the modes of cells 1 and 2, in r²SCAN without spin, by our plane-wave PAW DFT code, at constant volume and with no part for electrons or spins.", "known_error": "They weren't checked against measurements. They leave out anharmonicity, expansion, the glass transition and the configurational entropy.", "heat_capacity_j_per_g_k": {"100 K": 0.15, "150 K": 0.192, "200 K": 0.212, "250 K": 0.223, "300 K": 0.23, "400 K": 0.237, "500 K": 0.24, "600 K": 0.242}, "vibrational_entropy_at_300_k_j_per_k_and_mole_of_atoms": 33.1, "zero_point_energy_mev_per_atom": 32.6}, "notes_on_the_results": {"remarks": ["1 of the 6 melts ended with crystallites or stacked layers, and is left out."]}, "run_times": ["r²SCAN ground state and Kubo–Greenwood sums in our DFT code, 5 runs (97 to 103 atoms): 214 to 292 s each on 16 vCPUs (AMD EPYC).", "r²SCAN relaxation, perturbation theory and Allen–Feldman sums in our DFT code, 2 runs (97 atoms): 696 to 762 s each on 16 vCPUs (AMD EPYC)."]}